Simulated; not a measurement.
{"formula": "SrPd4In8", "space_group": "I4/mmm", "property": "orbital make-up of the electronic states", "method": {"name": "r²SCAN, with Löwdin's projections of the states", "program": "our DFT code", "known_error": "In our tests on 61 crystals, our DFT code and VASP agreed within 0.05 eV on a centre and 1 point on a share nine times in ten, but another choice of orbitals often changes a share by 10 to 60% of itself, and typically moves a centre by 0.1 eV, or by 0.3 for an early metal's d and 0.7 for a metal's p."}, "notes": ["Our DFT code projects the states on free atoms' orbitals, made orthogonal by Löwdin's method, and our own script averages over energy, so counts and shares are approximate.", "A shell's centre is the mean energy of the middle 80% of its filled states, over all its element's atoms, and its marks are the means around their 10% and 90% points. Its count includes its share of the bonds, so a formally empty shell has one too.", "Energies are from the Fermi level, and states are counted down to −12 eV, or −17 for In 5s and In 5p. A shell may have gaps between its marks, so its centre is a mean and needn't be a level. Weight in a distant band can pull a mark far out, and the centre too.", "Densities of states are of both spins, and are converged to about 5%, except beside narrow peaks and in dips. Those at the Fermi level are averaged over about 0.1 eV, so beside a steep edge they take in its tail.", "The rest of the states lies in shells that aren't named, such as most elements' outer s, or in no orbital, as between the atoms. Most metals' empty p shells aren't projected on, so their neighbours' counts and shares take in part of that weight.", "The empty d shell of Sr is projected on for the shares, and not for the counts.", "The d shell of Sr is wide enough to take in part of the neighbours' states, so its weight at the Fermi level can be too high.", "These states are calculated without spin–orbit coupling, which would split In 5p."], "values": {"filled_shells": {"Pd 4d": {"electrons_per_atom": 9.4, "centre_eV": -3.21, "lower_mark_eV": -4.7, "upper_mark_eV": -1.8}, "In 5s": {"electrons_per_atom": 1.1, "centre_eV": -5.92, "lower_mark_eV": -9.0, "upper_mark_eV": -1.5}, "In 5p": {"electrons_per_atom": 2.1, "centre_eV": -3.48, "lower_mark_eV": -7.7, "upper_mark_eV": -0.6}}, "states_at_the_fermi_level_per_eV_per_atom": 0.35, "mean_states_per_eV_per_atom_in_ranges_from_the_fermi_level": {"−1.5 to 0 eV": 0.42, "−0.3 to 0 eV": 0.34, "0 to 0.3 eV": 0.32, "0 to 1.5 eV": 0.3}, "shares_at_the_fermi_level_percent": {"In 5p": 48, "Pd 4d": 22, "In 5s": 13, "Sr 4d": 12, "the rest": 6}, "states_at_the_fermi_level_per_eV_per_atom_of_its_element": {"Sr 4d": 0.55, "Pd 4d": 0.25, "In 5s": 0.074, "In 5p": 0.27}}, "structure": {"cell": {"a": 9.656, "c": 5.802}, "sites": [["Sr", "2a", 0, 0, 0], ["Pd", "8f", 0.25, 0.25, 0.25], ["In", "8i", 0.3415, 0, 0], ["In", "8j", 0.2773, 0.5, 0]], "relaxed_in": "r²SCAN", "starting_structure": "a calculated one from the Alexandria database"}, "ground_state": {"method": "r²SCAN", "program": "our DFT code", "energy_above_hull_meV_per_atom": 66, "magnetic_order": "none"}, "notes_on_the_results": {"notes": ["Within 1.5 eV of the Fermi level the density of states, per eV and atom and averaged over about 0.1 eV, is highest (0.51) at −1.45 eV. Within 1.5 eV of the Fermi level it is lowest (0.28) at +1.15 eV."]}, "run_times": {"this_property": ["Our DFT code, r²SCAN single point with density of states, 2 runs (13 atoms, 7×7×7 k-mesh, 13×13×13 k-mesh for the density of states): 26 to 50 s each on 16 vCPUs.", "Of these, the runs added for the analysis of the shells (methods run: r²SCAN) used 6.9 vCPU-minutes.", "Of these, the runs added for the analysis of the Fermi level (methods run: r²SCAN) used 13 vCPU-minutes.", "A calculation may also rest on runs that weren't added for it."]}}